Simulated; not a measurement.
{"formula": "NaClO4·2H2O", "space_group": "P-1", "property": "Bader charges", "method": {"name": "r²SCAN+rVV10, with Bader's analysis of the density", "program": "our DFT code", "known_error": "In our tests on over 100 crystals, our DFT code's and VASP's mean charges of an element differed by 0.01 e in the median, and by about 0.3 e at most, in perchlorates, where our DFT code's match a calculation with all the electrons."}, "notes": ["Sites are numbered by element in the order of the structure's list, and are given only where an element's atoms differ by 0.05 e or more.", "A Bader charge is not an oxidation state: in a salt it's usually smaller, and in an alloy it also counts how the atoms share the space.", "Our own script averages the atoms' charges, and gives any maximum of the density on a bond between two like atoms of a non-metal or metalloid to those atoms.", "The remaining notes are on the crystal's structure and ground state.", "The gap in r²SCAN+rVV10 is typically 20 to 30% too narrow, by our tests."], "values": {"mean_charges_e": {"Na": 0.9, "H": 0.62, "Cl": 3.33, "O": -1.12}, "charges_of_unlike_sites_e": {"O1": -1.07, "O2": -1.24, "O3": -1.06, "O4": -1.06, "O5": -1.04, "O6": -1.24}, "mean_basin_volumes_Å3": {"Na": 8.1, "H": 2.1, "Cl": 5.4, "O": 17.3}}, "structure": {"cell": {"a": 6.012, "b": 6.895, "c": 7.399, "alpha": 63.9, "beta": 84.4, "gamma": 68.81}, "sites": [["Na", "2i", 0.2067, 0.1092, 0.0121], ["H", "2i", 0.1463, 0.6947, 0.3107], ["H", "2i", 0.2711, 0.6107, 0.1544], ["H", "2i", 0.4523, 0.1743, 0.6405], ["H", "2i", 0.4478, 0.929, 0.7257], ["Cl", "2i", 0.2218, 0.6451, 0.7242], ["O", "2i", 0.0303, 0.8432, 0.7263], ["O", "2i", 0.1612, 0.7465, 0.1664], ["O", "2i", 0.1542, 0.5675, 0.5929], ["O", "2i", 0.2816, 0.4581, 0.9269], ["O", "2i", 0.4335, 0.7068, 0.6528], ["O", "2i", 0.4529, 0.0439, 0.7661]], "relaxed_in": "r²SCAN+rVV10", "starting_structure": "a calculated one from the Materials Project"}, "ground_state": {"method": "r²SCAN+rVV10", "program": "our DFT code", "energy_above_hull_meV_per_atom": 32, "magnetic_order": "none"}, "run_times": {"this_property": ["Our DFT code, r²SCAN+rVV10 single point with Bader charges (24 atoms, 150 k-points): 15 s on 16 vCPUs (AMD EPYC)."]}}